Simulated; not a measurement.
{"subject": "Diffusion of one Al adatom on bare α-quartz SiO₂(0001), closed by siloxane bridges", "series": ["Adatoms on bare α-quartz SiO₂(0001), closed by siloxane bridges, in which the adatom changes", "Al adatoms on bare faces of compounds and semiconductors, in which the substrate changes"], "substrate": "The cell has H₁₄O₇₇Si₃₅ and one adatom, in 12.88 × 12.88 Å at 120°, and is 23.4 Å high. The slab was cut from the bulk crystal, with five planes of Si. Its lowest layers are held at the bulk's places, and their cut bonds are capped with OH. Its top was annealed with the learned potential PET-MAD-S 1.6, and r²SCAN+rVV10 then chose among several forms. Its lattice constants are r²SCAN+rVV10's. Its highest filled level lies at its back. The clean slab was relaxed in each semilocal method, also from one random shake, which found nothing lower by over 0.02 eV.", "method": {"r²SCAN+rVV10": "Plane-wave PAW in the DFT code, with a cutoff of 570 eV (the middle of a smooth one), 2 × 2 k-points centred on Γ, Gaussian smearing of 0.01 eV extrapolated to zero, and a dipole correction. Spin is collinear, with a free moment. Each site and saddle is converged to 0.03 eV/Å on DFT's own forces, and each saddle's DFT curvature along its path is negative or nearly zero, unless a doubt says otherwise. Forces had an SCF tolerance of 1e-6 eV an atom, which is looser than the default. Each energy had the default, and the program's search for lower electronic states.", "rev-vdW-DF2": "Converged in the same way in the same cell, with a cutoff of 510 eV. r²SCAN+rVV10's points didn't give its barriers, so it had a search of its own, from those paths.", "PBEsol": "Converged in the same way in the same cell, with a cutoff of 510 eV. r²SCAN+rVV10's points didn't give its barriers, so it had a search of its own, from those paths.", "HSE06+D3(BJ)": "Single points on r²SCAN+rVV10's structures, at 510 eV, with the search for lower electronic states. D3 has its published weights, under which its coefficients can jump along a path, so the barriers are HSE06's without it. Only each route's highest saddle was repeated.", "search": "The learned potential PET-MAD-S v1.6.0, corrected to this case's 336 r²SCAN+rVV10 points, proposed the structures. From 18 unlike places it found 6 sites and traced 9 paths between sites. Exchange with the surface's atoms isn't covered. Every energy here is DFT's, but which sites a saddle joins, and the stability of each point in other directions, rest on that corrected potential. Routes that stop at a minimum beneath the surface weren't sought.", "left_out": "The energies have no zero-point or thermal part, and no spin–orbit coupling. The cell is neutral, and the surface has no defects but those named."}, "known_errors": ["Against 87 measured barriers on flat faces, mostly of metals, r²SCAN+rVV10's median error is 26% (0.08 eV), more often too high than too low, which misses our mark of 20%. Between cases that share an adatom or a substrate and differ by over 0.1 eV, it has the right order in 169 of 186 pairs, with a mean error of 47% of the mean difference. The measurements have errors too, and those of different laboratories sometimes differ severalfold. Only 9 of them aren't on metals (Ge(001), Si(001), TiO2(110), graphene), and there the median error is 31% (0.09 eV), or 26% in PBEsol.", "Against 26 measured adsorption energies of metal atoms, nearly all on metals, r²SCAN+rVV10's median error is 26% (0.53 eV; always guessing the measured median gives 15%), and it binds too strongly in 21. That misses our mark of 10%.", "A harder search from other starts, begun on another potential, was made for 19 random cases of this sort (4 slower ones, on the less symmetric faces above all, had not ended, and may do worse). It changed 1 of 18 barriers by over 0.03 eV (+0.12 eV), and 3 more had a value in only one of the searches. Rearranged structures are only met by chance, and it met one over 0.1 eV below the usual search's lowest in 4 of those cases. In one its lowest site was 0.1 eV (3%) lower.", "Thicker or wider slabs of this sort weren't tried with an adatom."], "meanings": "An adsorption energy is from the clean slab and the free atom, and is negative where the atom binds. A barrier for hopping is the highest saddle on the lowest route that was found from the adatom's lowest site to a copy of it, less that site's energy. A structure counts as rearranged, and not as a site, if an atom of the slab has left its place, or if the adatom lies over 2 Å below where it would touch the slab from above (by covalent radii).", "doubts": ["Some of these results are doubtful; see the notes after them."], "energies_eV": {"barrier for hopping, in the easiest direction": {"r²SCAN+rVV10": 0.059, "rev-vdW-DF2": 0.059, "PBEsol": 0.075, "HSE06": 0.031}, "barrier for hopping, in any other direction": {"r²SCAN+rVV10": 0.068, "rev-vdW-DF2": 0.067, "PBEsol": 0.076, "HSE06": 0.036}, "adsorption energy": {"r²SCAN+rVV10": -0.234, "rev-vdW-DF2": -0.25, "PBEsol": -0.166, "HSE06+D3(BJ)": -0.399}}, "agreement_between_methods": ["The barrier for hopping spans 0.044 eV among these 4 methods, or 79% of their mean size.", "The adsorption energy spans 0.233 eV among these 4 methods, or 89% of their mean size.", "They agree on the sign of each energy that more than one of them gives."], "rates_per_second": {"about": "At 25, 100, 250 and 400 °C, for crossing one copy of that saddle from the site that its barrier counts from, by transition-state theory with no tunnelling or recrossing. The prefactors haven't been checked against measurements, and an error of 0.1 eV in a barrier changes a rate 49-fold at 25 °C and 5.6-fold at 400 °C.", "hopping, in the easiest direction": {"prefactor": "6.2e12, 7.8e12, 1.1e13, 1.4e13 (assumed to be kT/h, so these rates may be tenfold off or more)", "note": "The barrier is under 3 kT from 25 °C in r²SCAN+rVV10, rev-vdW-DF2, PBEsol and HSE06. The motion is then no longer by separate hops, and the rate is only a scale.", "r²SCAN+rVV10": "6.3e11, 1.2e12, 2.9e12, 5.1e12", "rev-vdW-DF2": "6.3e11, 1.2e12, 2.9e12, 5.1e12", "PBEsol": "3.4e11, 7.5e11, 2.1e12, 3.8e12", "HSE06": "1.9e12, 3.0e12, 5.5e12, 8.2e12", "fastest_over_slowest": "5.5, 3.9, 2.7, 2.1"}, "hopping, in any other direction": {"prefactor": "6.2e12, 7.8e12, 1.1e13, 1.4e13 (assumed to be kT/h, so these rates may be tenfold off or more)", "note": "The barrier is under 3 kT from 25 °C in r²SCAN+rVV10, rev-vdW-DF2, PBEsol and HSE06. The motion is then no longer by separate hops, and the rate is only a scale.", "r²SCAN+rVV10": "4.4e11, 9.4e11, 2.4e12, 4.3e12", "rev-vdW-DF2": "4.6e11, 9.7e11, 2.5e12, 4.4e12", "PBEsol": "3.2e11, 7.3e11, 2.0e12, 3.8e12", "HSE06": "1.5e12, 2.5e12, 4.9e12, 7.5e12", "fastest_over_slowest": "4.7, 3.5, 2.4, 2"}}, "routes_in_r²SCAN+rVV10": {"barrier for hopping, in the easiest direction": "On the corrected potential the route has 5 moves, of 2.0, 0.7, 0.8, 1.4 and 0.4 Å, and advances by (0.9, -4.8) Å.", "barrier for hopping, in any other direction": "On the corrected potential the route has 3 moves, of 1.9, 2.6 and 0.4 Å, and advances by (-3.7, -3.2) Å."}, "sites_and_saddles_in_r²SCAN+rVV10": {"lowest site": {"nearest_neighbours_A": "1 O at 3.01, 1 O at 3.30, 1 O at 3.70, 1 O at 3.84, 1 Si at 3.97", "height_over_the_clean_slab's_outermost_atom_A": 2.62, "most_displaced_atom_of_the_slab": "O, by 0.03 Å", "adatom's_Bader_charge_e": 0.07, "adatom's_Hirshfeld_moment_muB": 0.87, "cell's_moment_muB": 1.0, "highest_filled_and_lowest_empty_level_at_the_sampled_k_points_from_the_vacuum_eV": {"r²SCAN+rVV10": [-3.25, -2.43], "HSE06+D3(BJ)": [-3.39, -2.18]}, "atoms_around_the_adatom_A": "Al 0.00 0.00 0.00; O -0.02 -1.49 -2.62; O 1.04 1.58 -2.70; O -2.13 0.97 -2.87; O 2.47 -0.62 -2.87; Si 1.44 -1.78 -3.25; O -2.64 -1.60 -2.70; Si 2.39 0.93 -3.26; Si -1.30 -2.25 -3.26"}, "saddle of the hop in the easiest direction": {"energy_over_the_lowest_site_eV": 0.059, "nearest_neighbours_A": "1 O at 3.36, 1 O at 3.44, 1 O at 3.62, 1 Si at 3.98, 1 Si at 4.11, 1 O at 4.20", "height_over_the_clean_slab's_outermost_atom_A": 2.92, "most_displaced_atom_of_the_slab": "O, by 0.03 Å", "adatom's_Bader_charge_e": 0.05, "adatom's_Hirshfeld_moment_muB": 0.9, "cell's_moment_muB": 1.0, "highest_filled_and_lowest_empty_level_at_the_sampled_k_points_from_the_vacuum_eV": {"r²SCAN+rVV10": [-3.27, -2.51], "HSE06+D3(BJ)": [-3.43, -2.27]}, "adatom's_rough_share_of_the_motion_along_the_path": 1.0, "atoms_around_the_adatom_A": "Al 0.00 0.00 0.00; O 1.50 0.08 -3.01; O -0.47 1.77 -2.91; O -1.66 -0.53 -3.18; Si 0.98 1.51 -3.55; Si -1.75 1.03 -3.57; O 0.45 -2.99 -2.91"}, "saddle of the hop in another direction": {"energy_over_the_lowest_site_eV": 0.068, "nearest_neighbours_A": "1 O at 3.21, 1 O at 3.54, 1 O at 3.79, 1 Si at 3.93", "height_over_the_clean_slab's_outermost_atom_A": 2.95, "most_displaced_atom_of_the_slab": "O, by 0.03 Å", "adatom's_Bader_charge_e": 0.05, "adatom's_Hirshfeld_moment_muB": 0.9, "cell's_moment_muB": 1.0, "highest_filled_and_lowest_empty_level_at_the_sampled_k_points_from_the_vacuum_eV": {"r²SCAN+rVV10": [-3.27, -2.54], "HSE06+D3(BJ)": [-3.42, -2.3]}, "adatom's_rough_share_of_the_motion_along_the_path": 0.9, "atoms_around_the_adatom_A": "Al 0.00 0.00 0.00; O 0.98 -0.79 -2.96; O -1.62 -0.90 -3.02; O -1.12 1.67 -3.21; Si -0.29 -1.56 -3.60; Si -2.16 0.52 -3.58"}, "other site 1": {"energy_over_the_lowest_site_eV": 0.004, "nearest_neighbours_A": "1 O at 3.10, 1 O at 3.18, 1 O at 3.73, 1 O at 3.80, 1 Si at 3.99, 1 Si at 4.07", "height_over_the_clean_slab's_outermost_atom_A": 2.61, "most_displaced_atom_of_the_slab": "O, by 0.03 Å", "adatom's_Bader_charge_e": 0.07, "adatom's_Hirshfeld_moment_muB": 0.87, "cell's_moment_muB": 1.0, "highest_filled_and_lowest_empty_level_at_the_sampled_k_points_from_the_vacuum_eV": {"r²SCAN+rVV10": [-3.25, -2.42]}, "atoms_around_the_adatom_A": "Al 0.00 0.00 0.00; O 0.87 1.26 -2.70; O -0.18 -1.81 -2.61; O -2.29 0.65 -2.87; O 2.31 -0.94 -2.87; Si 2.23 0.61 -3.26; Si 1.27 -2.10 -3.25; O -1.11 2.96 -2.62"}, "other site 2": {"energy_over_the_lowest_site_eV": 0.063, "nearest_neighbours_A": "1 O at 3.23, 1 O at 3.31, 1 Si at 3.75, 1 O at 3.92, 1 Si at 4.07", "height_over_the_clean_slab's_outermost_atom_A": 2.94, "most_displaced_atom_of_the_slab": "O, by 0.02 Å", "adatom's_Bader_charge_e": 0.05, "adatom's_Hirshfeld_moment_muB": 0.9, "cell's_moment_muB": 1.0, "highest_filled_and_lowest_empty_level_at_the_sampled_k_points_from_the_vacuum_eV": {"r²SCAN+rVV10": [-3.28, -2.46]}, "atoms_around_the_adatom_A": "Al 0.00 0.00 0.00; O -1.11 -0.37 -3.01; O 1.49 -0.27 -2.95; Si 0.23 -1.03 -3.59; O -0.60 2.20 -3.19; Si -1.64 1.05 -3.57; O 0.31 -2.58 -3.19"}}, "in_the_other_searches": {"rev-vdW-DF2": {"lowest site": {"nearest_neighbours_A": "1 O at 2.96, 1 O at 3.34, 1 O at 3.67, 1 O at 3.87, 1 Si at 3.96", "size_of_the_adatom's_moment_muB": 0.84}, "saddle of the easiest hop": {"nearest_neighbours_A": "1 O at 3.29, 1 O at 3.37, 1 Si at 3.83, 1 O at 3.87, 1 Si at 4.15", "size_of_the_adatom's_moment_muB": 0.88}}, "PBEsol": {"lowest site": {"nearest_neighbours_A": "1 O at 2.70, 1 O at 3.24, 1 O at 3.60, 1 O at 3.67, 1 Si at 3.70, 1 O at 3.89, 1 Si at 3.89", "size_of_the_adatom's_moment_muB": 0.81}, "saddle of the easiest hop": {"nearest_neighbours_A": "1 O at 2.95, 1 O at 3.31, 1 Si at 3.59, 1 O at 3.91", "size_of_the_adatom's_moment_muB": 0.86}}}, "clean_surface": {"band_edges_on_a_Γ_centred_3x3_mesh_from_the_vacuum_eV": {"r²SCAN+rVV10": [-8.75, -2.25], "HSE06+D3(BJ)": [-9.68, -1.99]}, "the_same_at_the_k_points_of_the_adatom's_runs,_which_can_miss_the_edges": {"r²SCAN+rVV10": [-8.75, -2.25], "HSE06+D3(BJ)": [-9.68, -1.99]}}, "free_atom": {"moment_muB": {"r²SCAN+rVV10": 1.0, "rev-vdW-DF2": 1.0, "PBEsol": 1.0, "HSE06+D3(BJ)": 1.0}}, "notes_on_the_results": {"doubts": ["The search in r²SCAN+rVV10, rev-vdW-DF2 and PBEsol ended with a site or path that DFT hadn't converged and that might change a barrier."]}, "run_times": ["r²SCAN+rVV10 relaxation of a clean slab (126 atoms): 133 s on 16 vCPUs (AMD EPYC).", "search for sites and paths on the learned potential PET-MAD-S v1.6.0 (127 atoms): 857 s on 16 vCPUs (AMD EPYC).", "r²SCAN+rVV10 single points that steer the search in the DFT code, 33 runs (127 atoms): 110 to 943 s each on 16 vCPUs (AMD EPYC, AMD EPYC 9755, Intel Xeon, Intel Xeon 6975P-C, Intel Xeon Platinum 8488C).", "search for sites and paths on the learned potential PET-MAD-S v1.6.0, corrected to the DFT points so far, 55 runs (127 atoms): 157 to 21,608 s each on 16 vCPUs (AMD EPYC, Intel Xeon).", "r²SCAN+rVV10 points that settle a minimum, and its search for lower states, in the DFT code (127 atoms): 1,678 s on 16 vCPUs (Intel Xeon 6975P-C).", "r²SCAN+rVV10 points that settle a saddle, and its search for lower states, in the DFT code, 15 runs (127 atoms): 640 to 20,185 s each on 16 vCPUs (AMD EPYC, Intel Xeon, Intel Xeon 6975P-C, Intel Xeon Platinum 8375C).", "r²SCAN+rVV10 single points that steer the search in the DFT code (127 atoms): 12 s on one H100.", "r²SCAN+rVV10 points that settle a saddle, and its search for lower states, in the DFT code, 13 runs (127 atoms): 64 to 484 s each on one H100.", "r²SCAN+rVV10 single point of a clean slab, with the search for lower states, in the DFT code (126 atoms): 94 s on 16 vCPUs (AMD EPYC).", "r²SCAN+rVV10 states of a free atom in the DFT code (1 atoms): 332 s on 8 vCPUs (AMD EPYC).", "r²SCAN+rVV10 single point of a clean slab, for its band edges, in the DFT code (126 atoms): 9 s on one H200.", "r²SCAN+rVV10 single points for the adatom's vibrations in the DFT code, 5 runs (127 atoms): 31 to 62 s each on one H100.", "rev-vdW-DF2 relaxation of a clean slab, 2 runs (126 atoms): 51 to 111 s each on 16 vCPUs (AMD EPYC).", "rev-vdW-DF2 single point of a clean slab, with the search for lower states, in the DFT code (126 atoms): 117 s on 16 vCPUs (AMD EPYC).", "rev-vdW-DF2 states of a free atom in the DFT code (1 atoms): 164 s on 8 vCPUs (AMD EPYC).", "rev-vdW-DF2 points that settle a minimum, and its search for lower states, in the DFT code, 9 runs (127 atoms): 37 to 116 s each on one H100.", "rev-vdW-DF2 points that settle a saddle, and its search for lower states, in the DFT code, 42 runs (127 atoms): 47 to 281 s each on one H100.", "rev-vdW-DF2 single points that steer the search in the DFT code, 52 runs (127 atoms): 13 to 25 s each on one H100.", "PBEsol relaxation of a clean slab, 2 runs (126 atoms): 35 to 86 s each on 16 vCPUs (AMD EPYC).", "PBEsol single point of a clean slab, with the search for lower states, in the DFT code (126 atoms): 106 s on 16 vCPUs (AMD EPYC).", "PBEsol states of a free atom in the DFT code (1 atoms): 78 s on 8 vCPUs (AMD EPYC).", "PBEsol points that settle a minimum, and its search for lower states, in the DFT code, 9 runs (127 atoms): 41 to 101 s each on one H100.", "PBEsol points that settle a saddle, and its search for lower states, in the DFT code, 37 runs (127 atoms): 41 to 270 s each on one H100.", "PBEsol single points that steer the search in the DFT code, 35 runs (127 atoms): 10 to 32 s each on one H100.", "HSE06+D3(BJ) single point of a clean slab, with the search for lower states, in the DFT code (126 atoms): 33 s on one H200.", "HSE06+D3(BJ) states of a free atom in the DFT code (1 atoms): 80 s on 8 vCPUs (AMD EPYC).", "HSE06+D3(BJ) single point of a clean slab, for its band edges, in the DFT code (126 atoms): 13 s on one H100.", "HSE06+D3(BJ) single points, with the search for lower states, in the DFT code, 2 runs (127 atoms): 182 to 191 s each on one H100.", "r²SCAN+rVV10 points that settle a minimum, and its search for lower states, in the DFT code, 4 runs (127 atoms): 45 to 81 s each on one H100."]}